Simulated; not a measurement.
{"step": "Mo(C6H6)(CO)3* → Mo(CO)3* + C6H6*", "covered_by": "C6H6*, 3 in the cell, or 1.7 a nm²", "abbreviations": {"C6H6": "benzene, C6H6"}, "face": "Mo(110)", "about": "Part of a network of reactions for the thermal atomic layer deposition of Mo on itself. The slab was cut from the crystal at rev-vdW-DF2's lattice (a = 3.149 Å), and is 6.7 Å thick, with its lowest 50% of atoms held. In rev-vdW-DF2's tests of this slab with Cl, CO and an adatom, a finer k-mesh than the energies' moved an energy of adsorption by up to 0.03 eV (1.5%), a wider cell (where the site was the same) by 0.02 eV (0.8%), and more held layers by 0.02 eV (0.9%), where the percentages are of those energies' mean size. ", "method": "Plane-wave PAW DFT in our DFT code. rev-vdW-DF2 made the structures and vibrations, from starts that learned potentials proposed, and r²SCAN+rVV10, optB88-vdW and RPBE are single points on those structures. optB88-vdW is close kin to rev-vdW-DF2, so their agreement shows little. RPBE has no dispersion, so it binds large fragments too weakly, to the slab and to each other. A star marks what is adsorbed. Energies are electronic, with no zero-point energy unless they say so. PET-MAD ran with D3 dispersion. The slab is Mo100, with its lowest 50 atoms held, in a cell of 1.75 nm² by 25 Å, with a dipole correction. Its k-mesh is 2×2 shifted for structures and 3×3 for energies, which are extrapolated from a Gaussian smearing of 0.2 eV. Each energy had a search for lower electronic states. rev-vdW-DF2's also tested for a magnet, and the other methods have spin only where it found one. In a bond or a structure the slab's atoms are marked (s) and the layer's (l), and z is from the slab's highest atom under the layer alone. Atoms count as bonded within 1.22 times the sum of their covalent radii plus 0.1 Å, and hollows of different stacking aren't told apart. Wavenumbers are with the slab held still, so by the reduced mass the stretch of a bond to one of its atoms is too low, by up to about half where that atom is much the lighter. The layer is held still too, so the stretch of a heavy atom's bond to one of its light atoms can be several times too low. The layer's copies are spectators, and whatever the equation names is added to them. Every structure has that same count, which stay whole on the slab but are arranged anew, and its energy is taken against the layer alone, as its own search arranged it, which needn't be the lowest way. What is added can squeeze the spectators into the rest of a small cell, which can cost more than on a wide face at this coverage. Only a metal atom that is added, bare or in a complex, may bond to spectators, and not if one of its ligands is their like. Any other bond to one counts as another species, and so as another step. Whether such a layer would form, or last at a process's temperature, isn't tested here. Each reactant and product is at its lowest found, in a cell of its own with the whole layer. But Mo(C6H6)(CO)3* was sought by landing the free molecule, so a lower form may lie behind a barrier. A path may pass through such a form, and the values still count from the given one.", "the_layer_alone_in_rev-vdW-DF2": {"copies_by_their_bonds": {"C to 1 Mo (×3); C to 2 Mo (×2); C to 3 Mo": 3}}, "search": "The learned potential PET-MAD began 64 scans, tried tops in 64 further arrangements of the spectators, and refined the lowest.", "known_errors": ["Against 15 barriers of small molecules on Ru, Rh, Ir and NiAl, derived from measurements (three are those of functionals that match molecular beams, one of them RPBE), the mean absolute error was 0.41 eV (46% of the mean size) in rev-vdW-DF2, 0.50 (55%) in r²SCAN+rVV10, 0.35 (39%) in optB88-vdW and 0.16 (18%) in RPBE. On average rev-vdW-DF2 put the 7 from the gas 0.56 eV (77%) too low, the 5 splittings on the surface 0.29 eV (31%) too low and the 3 recombinations 0.28 eV (22%) too high. In rev-vdW-DF2, 29 differences between them of over 0.2 eV (0.87 on average) were 58% off, and 86% had the right sign. So rev-vdW-DF2 missed our pass mark (0.2 eV and 25%, with differences under 50% off and 85% right in sign). RPBE met it. Trends between faces are barely tested. No measured case had a halogen, a precursor or a large ligand, or was on Mo or a silicide.", "In all 26 whole reactions that were checked against tabulated enthalpies (of metal halides, carbonyls and RuO₄), all four methods put the way from the gaseous precursor to the film too far uphill, by a mean 1.6 to 1.9 eV a molecule (47% to 57% of the mean size). Their spread doesn't show this error, and how it's shared among the steps is unknown.", "That check is of clean faces. Among spectators only two values were checked, water's binding among O on Ru and CO's barrier to burning among O on Rh (with 0.44 of a layer, against the measured 0.5), and the mean absolute error was 0.18 eV (20% of the mean size) in rev-vdW-DF2, 0.33 (37%) in r²SCAN+rVV10, 0.18 (21%) in optB88-vdW and 0.27 (30%) in RPBE. These are too few for a pass.", "A lower arrangement may exist. A fragment that is no step's reactant has seldom had such a start.", "Of 161 random states and tops on covered faces, a search twice as long from another seed found one lower by over 0.1 eV for 29 (18%), by 1.12 eV at most, and only a higher one for 25. It found one for 1 of the 2 that had none.", "In 14 random cases with no spin in the narrower cells, VASP's r²SCAN+rVV10 gave the saddles' heights over their two ends within 0.008 eV of this program's on average (1.0% of their mean size), and 0.04 eV at worst."], "outcome": "Its barrier is unknown, which doesn't show that the step is slow. At the top that was found, a spectator had reacted or been pushed off, or an atom of the slab had left its site. That may mean that the layer leaves it no room or reacts with it, or only that the search failed.", "run_times": ["a search for a fragment's layers with the learned potential PET-MAD (172 atoms): 2,164 s on 16 vCPUs (Intel Xeon).", "anneals by molecular dynamics, and relaxations with a learned potential, and not DFT (136 atoms): 90 s on one shared H100.", "relaxations with a learned potential, and not DFT (136 atoms): 2 s on one shared H100.", "rev-vdW-DF2 relaxation of a slab in our DFT code, 4 runs (136 atoms): 226 to 452 s each on 16 vCPUs (AMD EPYC).", "rev-vdW-DF2 single point on a slab in our DFT code, with a search for lower electronic states, 2 runs (136 atoms): 68 to 576 s each on 16 vCPUs (AMD EPYC).", "a search for a fragment's poses with the learned potential PET-MAD (119 atoms): 2,247 s on 16 vCPUs (AMD EPYC).", "a search for a step's saddles with the learned potential PET-MAD, 2 runs (119 to 155 atoms): 4,158 to 5,436 s each on 16 vCPUs (AMD EPYC).", "a search for a fragment's poses among spectators with the learned potential PET-MAD (155 atoms): 2,660 s on 16 vCPUs (Intel Xeon).", "rev-vdW-DF2 search for a saddle and its ends in our DFT code, with the learned potential PET-MAD choosing the steps (155 atoms): 4,829 s on 16 vCPUs (Intel Xeon).", "r²SCAN+rVV10 single point on a slab in our DFT code, with a search for lower electronic states, 2 runs (136 to 155 atoms): 278 to 313 s each on 16 vCPUs (AMD EPYC).", "optB88-vdW single point on a slab in our DFT code, with a search for lower electronic states, 2 runs (136 to 155 atoms): 112 to 343 s each on 16 vCPUs (AMD EPYC, Intel Xeon).", "RPBE single point on a slab in our DFT code, with a search for lower electronic states, 2 runs (136 to 155 atoms): 104 to 131 s each on 16 vCPUs (AMD EPYC).", "a run of our DFT code that needed more memory (155 atoms): 386 s on 16 vCPUs (Intel Xeon).", "rev-vdW-DF2 single point on a slab in our DFT code, with a search for lower electronic states (155 atoms): 293 s on 32 vCPUs (AMD EPYC).", "rev-vdW-DF2 force constants of an adsorbate by finite differences in our DFT code, 4 runs (155 atoms): 907 to 1,450 s each on 16 vCPUs (AMD EPYC)."]}